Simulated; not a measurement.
{"formula": "CuGaGeS4", "space_group": "I-4", "property": "Seebeck coefficient against doping and temperature", "of": {"carriers": "holes"}, "method": {"name": "Boltzmann equation at a constant relaxation time, on r²SCAN's bands with spin–orbit coupling", "program": "The DFT code and BoltzTraP2 26.3.1", "known_error": "In our only tests with gaps over 1 eV in r²SCAN, on three oxides and TiCoSb, whose gaps reach 2.2 eV, it fell short of all 14 measured coefficients, typically by a third."}, "notes": ["BoltzTraP2 interpolated the bands from 429 k-points that symmetry leaves distinct, and misses further points near the edges by about 2 meV.", "Each mass is that of one parabolic band with as many holes and the same conductivity or Seebeck coefficient.", "The values without an axis are for grains of all orientations side by side.", "While one sign of carrier conducts, the coefficient depends on how the relaxation time changes with energy, and not on its length. The second set of values has scattering in proportion to the density of states, which in doped crystals missed measurements by more, nearly always falling short, and sometimes had the wrong sign.", "Doping only moves the Fermi level in the static crystal's bands, which is crude at 10²¹ per cm³. Phonon drag and polarons are left out, and whether the crystal can be so doped or so heated isn't calculated.", "The remaining notes are on the crystal's structure and ground state.", "r²SCAN puts Cu's and Ag's filled d levels too high, so such a compound's gap is typically 0.6 to 1.1 eV too narrow, and can close."], "caution": "Some of these results are doubtful; see the notes after them.", "values": {"net_doping_per_cm3": [1e+18, 1e+19, 1e+20, 1e+21], "seebeck_coefficient_microvolt_per_K": {"300 K": [709, 511, 316, 142], "600 K": [798, 599, 402, 209], "900 K": [837, 638, 440, 243]}, "seebeck_coefficient_with_scattering_by_density_of_states_microvolt_per_K": {"300 K": [615, 418, 230, 77], "600 K": [728, 529, 333, 148], "900 K": [786, 588, 390, 198]}, "seebeck_coefficient_by_axis_microvolt_per_K": {"a": {"300 K": [713, 515, 320, 146], "600 K": [803, 605, 407, 215], "900 K": [843, 645, 446, 250]}, "c": {"300 K": [700, 502, 307, 130], "600 K": [783, 585, 387, 194], "900 K": [820, 621, 423, 225]}}, "conductivity_over_relaxation_time_1e18_per_ohm_m_s": {"300 K": [0.02, 0.2, 2.0, 18], "600 K": [0.015, 0.15, 1.5, 14], "900 K": [0.011, 0.11, 1.1, 10]}, "conductivity_over_relaxation_time_by_axis_1e18_per_ohm_m_s": {"a": {"300 K": [0.021, 0.21, 2.1, 19], "600 K": [0.016, 0.16, 1.6, 15], "900 K": [0.012, 0.12, 1.2, 12]}, "c": {"300 K": [0.019, 0.19, 1.9, 16], "600 K": [0.013, 0.13, 1.2, 11], "900 K": [0.0088, 0.088, 0.87, 8.0]}}, "fermi_level_below_the_valence_band_top_eV": {"300 K": [-0.14, -0.08, -0.02, 0.06], "600 K": [-0.35, -0.23, -0.11, 0.02], "900 K": [-0.59, -0.41, -0.23, -0.04]}, "conductivity_mass_in_electron_masses": {"300 K": [1.4, 1.4, 1.4, 1.6], "600 K": [1.9, 1.9, 1.9, 2.1], "900 K": [2.5, 2.5, 2.6, 2.7]}, "seebeck_mass_in_electron_masses": {"300 K": [5.3, 5.3, 5.4, 5.6], "600 K": [5.3, 5.3, 5.3, 5.2], "900 K": [4.8, 4.8, 4.7, 4.6]}, "highest_power_factor_over_relaxation_time_1e10_W_per_m_K2_s": {"300 K": 36, "600 K": 59, "900 K": 61}, "doping_at_that_power_factor_per_cm3": {"300 K": 9e+20, "600 K": 1e+21, "900 K": 1e+21}, "seebeck_coefficient_at_that_power_factor_microvolt_per_K": {"300 K": 146, "600 K": 209, "900 K": 243}, "gap_of_these_bands_eV": 1.91}, "structure": {"cell": {"a": 5.246, "c": 10.254}, "sites": [["Cu", "2a", 0, 0, 0], ["Ga", "2c", 0, 0.5, 0.25], ["Ge", "2b", 0, 0, 0.5], ["S", "8g", 0.2367, 0.2533, 0.6278]], "relaxed_in": "r²SCAN", "starting_structure": "a calculated one, made by putting other elements into a structure from the Materials Project or the Crystallography Open Database and relaxing it with the learned potential PET-OMat"}, "ground_state": {"method": "r²SCAN", "program": "dft", "energy_above_hull_meV_per_atom": 2, "magnetic_order": "none"}, "notes_on_the_results": {"notes": ["The bands have a gap of 1.91 eV, against a gap of 1.92 eV without spin–orbit coupling.", "Within 0.3 eV of their top, the valence bands have maxima at Γ (one valley), at Γ (one valley, shared by 2 bands, 0.02 eV lower) and at a point near k = (0.44, 0.48, 0.01) (2 valleys, in one spin–orbit branch, 0.26 eV lower). Here k is in the reciprocal axes of the conventional cell. Valleys with a barrier of under 15 meV between them count as one. Where the coupling parts the spins, a valley that is named for a point may lie beside it.", "The highest power factor is sought among the dopings of 10¹⁷ to 10²¹ per cm³ that give the coefficient the carriers' own sign, and leave the Fermi level within 0.5 eV of the gap. At 600 and 900 K it is still rising at one of those limits."]}, "run_times": {"this_property": ["r²SCAN+SOC single point with band energies, 3 runs (7 atoms, 75 k-points): from 9 s (bands at 39 k-points) to 58 s (bands at 251 k-points) on 16 vCPUs (AMD EPYC), summing to 95 s.", "r²SCAN+SOC single point with band energies (7 atoms, 75 k-points, bands at 5 k-points): 11 s on 4 vCPUs (AMD EPYC).", "BoltzTraP2, band interpolation and Boltzmann transport (7 atoms, 18 bands, 429 irreducible k-points): 27 s on 4 vCPUs (AMD EPYC).", "BoltzTraP2, band interpolation and search for valleys (7 atoms, 18 bands, 429 irreducible k-points): 23 s on 4 vCPUs (AMD EPYC).", "Together these used 29 vCPU-minutes."]}}